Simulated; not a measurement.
{"formula": "Y3ScO6", "space_group": "R-3", "property": "point defect", "of": {"defect": "Mg on Sc's site", "site": ["Sc", "3a", 0, 0, 0]}, "method": {"name": "DD-RSH-CAM supercell at one k-point, with the atoms relaxed from where r²SCAN left them after a search in PBEsol, and corrected for its size, with r²SCAN's changes of energy in a larger supercell of 180 atoms", "program": "VASP 6.6.1, with our DFT code for the band gap and the permittivities, and pydefect 0.10.1 for the correction", "known_error": "Four deep acceptors' levels were 0.4 to 1.2 eV deeper than measured; those tests had no larger supercell and no relaxation in the hybrid."}, "notes": ["This Mg has no valence electron left to give once the defect's charge is −1, so at +1 the further holes are on the host's atoms, some of which may have formed a new bond. Only the nearest neighbours are listed, so longer bonds may be left out. An element's sites are numbered in the order in which the structure lists them.", "In our tests on nine oxides of Zn, Cd or main-group metals, DD-RSH-CAM's gap was always wider than the measured one, by 0.7 eV on average. So this gap may be too wide, and levels may lie nearer one edge or both than is given.", "The remaining notes are on the crystal's structure and ground state.", "The gap in r²SCAN is typically 20 to 30% too narrow, by our tests."], "caution": "Some of these results are doubtful; see the notes after them.", "values": {"host_band_gap_eV": 7.54, "stable_charges": [2, 1, -1], "transition_levels": [{"charges": "+2/+1", "above_valence_band_eV": 1.29, "below_conduction_band_eV": 6.26}, {"charges": "+1/-1", "above_valence_band_eV": 1.93, "below_conduction_band_eV": 5.62}]}, "structure": {"cell": {"a": 9.444, "c": 10.956}, "sites": [["Y", "18f", 0.0412, 0.267, 0.2058], ["Sc", "3a", 0, 0, 0], ["Sc", "3b", 0, 0, 0.5], ["O", "18f", 0.0278, 0.1856, 0.8797], ["O", "18f", 0.0274, 0.2092, 0.4033]], "relaxed_in": "r²SCAN", "starting_structure": "a calculated one from the Materials Cloud three-dimensional crystals database, as copied in the data set Massive Atomic Diversity"}, "ground_state": {"method": "r²SCAN", "program": "our DFT code", "energy_above_hull_meV_per_atom": 0, "magnetic_order": "none"}, "notes_on_the_results": {"notes": ["Charges from +3 to −1 were calculated, in a supercell of 80 atoms whose images lie 11.0 Å apart. There, at one mean-value k-point, away from Γ, VASP relaxed 40 defect structures with PBEsol, and then, with r²SCAN, the best at each charge that the defect held. A relaxation stops, often at its first step in the second functional, once it is predicted to gain under 4 meV more in the first or 8 meV in the second, and that gain is counted. One that runs out of steps may have up to 50 meV left. The size correction (after Kumagai and Oba) uses a static permittivity of 12.2 to 13.6 by axis. Each of two sites of Sc had its own search through the charges. The numbers here are for the site Sc1, on which the defect costs least in r²SCAN, to within 0.05 eV, at a charge of 0.", "VASP then relaxed the perfect cell and five of the defect's structures in DD-RSH-CAM, on the same lattice. The perfect cell's atoms moved by up to 0.02 Å, which gained 0.05 eV, and the defect's structures were given the same moves beforehand. The valence-band top is the perfect cell's highest level, moved by r²SCAN's step from its k-point to the true top. The gap of 7.54 eV is DD-RSH-CAM's by our DFT code on r²SCAN's structure, less the 0.03 eV by which relaxing narrowed it at the cell's k-point. DD-RSH-CAM's share of exact exchange falls from 100% at short range to 26% at long range, which is the inverse of the crystal's electronic permittivity, and is half way between at 0.3 Å.", "With r²SCAN, VASP also relaxed the states that are stable or nearly so in a larger supercell, of 180 atoms whose images lie 14.5 Å apart, and corrected them likewise. That changed their energies by −0.01 eV at +1, 0.00 eV at 0 and −0.01 eV at −1. DD-RSH-CAM wasn't run in that cell, and its energies at those charges are given the same changes.", "As the Fermi level rises through the gap, the defect's charge goes from +2 to +1, then −1. (+2/+1) lies 1.29 eV above the valence-band top and 6.26 eV below the conduction-band bottom. (+1/−1) lies 1.93 eV above the valence-band top and 5.62 eV below the conduction-band bottom. It takes more than one electron at once (negative U), and there the charge 0 lies 0.12 eV higher.", "Counting from the valence-band top, the study from r²SCAN's energies, in HSE06's gap of 6.2 eV, has (+1/0) unsettled at 0.49 eV; (0/−1) at 1.05 eV. That puts (0/−1) 5.16 eV below HSE06's conduction-band bottom. That study's energy at a charge of 0 isn't plain r²SCAN's, whose self-interaction tends to spread a carrier. The trapped hole's energy is taken from its orbital, as calculated in the same structure without that carrier.", "At a charge of −1, it has 6 O at 2.12 Å, where Sc had 6 O at 2.10 Å. At a charge of +1, it has 6 O at 2.00 to 2.13 Å, where Sc had 6 O at 2.10 Å, and one O atom has moved 1.0 Å off its site. At a charge of +2, with one unpaired electron and 84% of the atoms' spin on one O, it has 6 O at 1.98 to 2.18 Å, where Sc had 6 O at 2.10 Å, and lies 0.3 Å off the site, and 2 O atoms have moved 0.8 to 0.9 Å off their sites.", "The defect's own relaxation in DD-RSH-CAM gained 0.79 eV at +2, 0.07 eV at +1, 0.15 eV at 0 and 0.01 eV at −1. With self-interaction taken out, the study in r²SCAN traps a hole 1.05 eV from the valence-band top, at a charge of 0. Methods can differ by half an eV or more on such a carrier, even on one structure.", "The following capture's numbers are only for information, and aren't settled, since one of its two states isn't counted as stable. At a charge of 0 the defect can capture an electron from the conduction-band bottom, which frees 5.74 eV. The atoms then move, by 2.6 amu^½ Å in mass-weighted distance, and give 1.46 eV to phonons, so the emission peaks at 4.28 eV. Of that relaxation, 0.35 eV is the correction for the cell's size, mostly for the ions' polarisation beyond it. The motion and its forces are only those within the cell. By the forces that set off that motion, the phonons' mean energy is 53 meV, and so the Huang–Rhys factor is 27. That makes the band 0.66 eV wide at half its height in the cold, and 0.75 eV at 300 K. The two states' parabolas cross 3.1 eV up, which is the classical barrier to capture without light. Any error in DD-RSH-CAM's gap passes into these energies. This capture is at the level (0/−1), 1.80 eV above the valence-band top and 5.74 eV below the conduction-band bottom. That isn't among the levels above, since the state at a charge of 0 misses being stable by 0.12 eV where it comes nearest. In that state, with one unpaired electron and 82% of the atoms' spin on one O, it has 6 O at 2.02 to 2.15 Å, where Sc had 6 O at 2.10 Å.", "The levels on the other site are only for information, and are from r²SCAN's energies in the first supercell, counted from HSE06's valence-band top. On Sc2 it costs 0.27 eV more in mid-gap, and has (+2/0) unsettled at 0.52 eV; (0/−1) at 1.07 eV."]}, "run_times": {"this_property": ["Our DFT code, r²SCAN DFPT permittivity and Born charges with their ground state (20 atoms, 54 k-points, further k-points of its own for the field's response): 11 s on 16 vCPUs (AMD EPYC).", "Our DFT code, RPA@r²SCAN dielectric matrix at one q-point with its ground state (20 atoms, 4 k-points, 1,177 empty bands, 150 eV screening cutoff): 27 s on 16 vCPUs (AMD EPYC).", "Our DFT code, DD-RSH-CAM single point (20 atoms, 3×3×3 k-mesh): 38 s on 16 vCPUs (AMD EPYC).", "Our DFT code, DD-RSH-CAM's screened stand-in single point with band energies (20 atoms, 3×3×3 k-mesh, bands at 6 k-points): 99 s on 16 vCPUs (AMD EPYC).", "Our DFT code, r²SCAN single point (20 atoms, 54 k-points): 10 s on 4 vCPUs (Intel Xeon 6975P-C).", "Our DFT code, HSE06 single point with band energies (20 atoms, 3×3×3 k-mesh, bands at 6 k-points): 87 s on 16 vCPUs (AMD EPYC).", "Our DFT code, r²SCAN single point with band energies (20 atoms, 81 k-points, bands at 4 k-points): 8 s on 4 vCPUs (AMD EPYC 9R45).", "Our DFT code, r²SCAN DFPT Γ-point phonons, permittivity and Born charges with their ground state (20 atoms, 54 k-points, further k-points of its own for the field's response): 1.7 min on 16 vCPUs (Intel Xeon).", "pydefect, finite-size charge corrections, 60 runs: 2 to 4 s each on 4 vCPUs, summing to 2.4 min.", "Its runs, timed or not, include those on the perfect crystal, and the semilocal search for the defect's structures."]}}